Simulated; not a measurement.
{"formula": "LiLa(CO3)2", "space_group": "C2/c", "property": "lattice thermal conductivity", "of": {"temperature_K": 300}, "method": {"name": "the phonons' Boltzmann equation with three-phonon, four-phonon and isotope scattering, and wave-like tunnelling between branches, on forces from r²SCAN", "program": "The DFT code, and phono3py 4.13, with our own scripts for the force constants, the four-phonon rates and the isotopes' scattering", "known_error": "In our test of r²SCAN near 300 K on 44 crystals that are bonded in three dimensions, it lay typically 13% above single crystals' measured values and 50% above polycrystals', and one in ten was off by a factor of 2. Our first tests had four-phonon rates from the quartic constants alone. With this record's method, on r²SCAN's or r²SCAN+rVV10's forces from the DFT code, 68 crystals' conductivities near 300 K lay a median of 12% above their measured values, and missed them by a factor of 1.3 on average. Most of those have no molecular ion."}, "notes": ["The crystal is taken as perfectly ordered, and any mixing of its elements on one kind of site, as in a solid solution, would usually lower the conductivity, and greatly if their masses differ widely.", "The conductivity is a mean over directions, for the perfect lattice as it is at 0 K, whether or not that survives to this temperature.", "The force constants were fitted to the forces in 70 randomly displaced supercells, with Born charges found by perturbation theory with r²SCAN.", "The strongest bonds set the cubic forces' share, which says little of a loosely held atom.", "The carriers' medians are weighted by the heat that each mode carries, and that of the free path needn't be the product of the other two. These medians follow whichever modes still carry the heat, so more scattering can raise them.", "Branches are counted from the lowest at each wavevector.", "The phonons' mesh has 350 wavevectors, and a listed mode's share of the heat is that of all its equivalent wavevectors together. The modes nearest Γ also stand for the longer waves that the mesh misses, so their shares, and those of the lowest frequencies, depend on the mesh.", "Tunnelling between branches is in the conductivity, and is left out of the shares of the heat and of the medians.", "An element's sites are numbered in the order in which the structure lists them.", "Wavevectors q are in the reciprocal axes of the conventional cell.", "The remaining notes are on the crystal's structure and ground state.", "The gap in r²SCAN is typically 20 to 30% too narrow, by our tests."], "values": {"conductivity_W_per_m_K": 2.8, "conductivity_by_axis_W_per_m_K": {"a": 3.4, "b": 2.2, "c": 2.5}, "principal_conductivities_W_per_m_K": [2.2, 2.4, 3.6], "isotopically_pure_conductivity_W_per_m_K": 2.8, "conductivity_in_100_nm_grains_W_per_m_K": 2.2, "conductivity_by_axis_within_one_100_nm_grain_W_per_m_K": {"a": 2.6, "b": 1.7, "c": 1.9}, "frequency_below_which_heat_is_carried_in_100_nm_grains_cm-1": {"50%": 66, "90%": 201}, "percent_of_heat_by_the_lowest_three_branches_in_100_nm_grains": 70, "lattice_thermal_diffusivity_mm2_per_s": 1.2, "isochoric_heat_capacity_MJ_per_m3_K": 2.27, "heat_carriers": {"median_free_path_nm": 20, "median_speed_km_per_s": 2.8, "median_lifetime_ps": 5.7, "percent_of_heat_capacity_that_carries_half_the_heat": 0.83}, "frequency_below_which_heat_is_carried_cm-1": {"50%": 59, "90%": 180}, "percent_of_heat_by_frequency_cm-1": {"0 to 50": 37, "50 to 75": 29, "75 to 100": 12, "100 to 125": 5, "125 to 150": 4, "150 to 175": 3, "175 to 200": 3, "200 to 225": 2, "225 to 250": 2, "over 250": 4}, "percent_of_heat_by_branch": {"1": 26, "2": 25, "3": 25, "4": 3, "5": 2, "6": 2, "7 to 60": 17}, "modes_that_carry_the_most_heat": [{"branch": 3, "at": "q = (1/5, 0, −1/7)", "equivalent_wavevectors": 2, "frequency_cm-1": 42, "speed_km_per_s": 5.4, "lifetime_ps": 20, "percent_of_heat": 4.1}, {"branch": 3, "at": "q = (0, 1/5, 0)", "equivalent_wavevectors": 2, "frequency_cm-1": 50, "speed_km_per_s": 5.6, "lifetime_ps": 13, "percent_of_heat": 3.6}, {"branch": 3, "at": "q = (1/5, 0, 0)", "equivalent_wavevectors": 2, "frequency_cm-1": 55, "speed_km_per_s": 6.6, "lifetime_ps": 11, "percent_of_heat": 3.6}, {"branch": 2, "at": "q = (1/5, 1/5, 0)", "equivalent_wavevectors": 4, "frequency_cm-1": 36, "speed_km_per_s": 3.0, "lifetime_ps": 25, "percent_of_heat": 2.9}, {"branch": 1, "at": "q = (1/5, 1/5, −1/7)", "equivalent_wavevectors": 4, "frequency_cm-1": 30, "speed_km_per_s": 2.5, "lifetime_ps": 30, "percent_of_heat": 2.6}, {"branch": 1, "at": "q = (0, 0, 1/7)", "equivalent_wavevectors": 2, "frequency_cm-1": 26, "speed_km_per_s": 3.2, "lifetime_ps": 31, "percent_of_heat": 2.3}, {"branch": 3, "at": "q = (0, 0, 1/7)", "equivalent_wavevectors": 2, "frequency_cm-1": 49, "speed_km_per_s": 5.8, "lifetime_ps": 7.9, "percent_of_heat": 1.9}, {"branch": 3, "at": "q = (1/5, 1/5, −1/7)", "equivalent_wavevectors": 4, "frequency_cm-1": 64, "speed_km_per_s": 5.1, "lifetime_ps": 5.5, "percent_of_heat": 1.9}], "heat_capacity_weighted_anharmonic_linewidth_percent_of_frequency": 2.3, "cubic_forces_at_classical_thermal_displacements_percent_of_harmonic": 13, "four_phonon_percent_of_heat_carrying_phonons_scattering": 6, "tunnelling_percent_of_conductivity": 10}, "structure": {"cell": {"a": 10.175, "b": 7.874, "c": 6.884, "beta": 124.78}, "sites": [["Li", "4e", 0, 0.2475, 0.25], ["La", "4e", 0, 0.8053, 0.25], ["C", "8f", 0.2321, 0.4425, 0.6273], ["O", "8f", 0.1211, 0.0852, 0.1961], ["O", "8f", 0.1237, 0.3308, 0.5592], ["O", "8f", 0.2029, 0.4147, 0.0211]], "relaxed_in": "r²SCAN", "starting_structure": "a calculated one from the Materials Project"}, "ground_state": {"method": "r²SCAN", "program": "dft", "energy_above_hull_meV_per_atom": 0, "magnetic_order": "none"}, "notes_on_the_results": {"notes": ["The isotopes' scattering is by Tamura's formula, with each atom's density of modes from our own sum over 16,666 wavevectors, in place of phono3py's widths.", "The four-phonon rates are our own sum of the golden rule. Beside the quartic constants, their amplitude has the cubic ones in second order, which cancel much of the quartic term where stiff bonds swing.", "Resonances, which the three-phonon rates already count, are subtracted from the four-phonon ones, and a rate that then falls below zero is set to zero.", "The direction of the lowest principal value lies along b.", "The conductivity would be 7% higher without four-phonon scattering, and unchanged in the relaxation-time approximation.", "Our own correction for the longest sound waves, which phono3py's mesh samples poorly, gives 15% of the conductivity.", "The grains' walls are taken to scatter every phonon. The conductivity in grains includes 0.28 W/(m K) of tunnelling, which was calculated again with the walls' scattering added to the modes' widths. The values by axis within one grain include tunnelling.", "Tunnelling isn't calculated again for the mean values without four-phonon scattering and with one isotope of each element, but is held at 0.28 W/(m K).", "By the fitted force constants, the lowest optical mode at Γ is 105 cm⁻¹, moving the atoms mostly along c, with 78% of its kinetic energy on La and 20% on O (13% on O2); and the lowest mode of the waves that double the cell, at the zone-boundary point q = (1, 0, 0), is 65 cm⁻¹, moving the atoms mostly along c, with 53% of its kinetic energy on La and 42% on O (18% on O3 and 15% on O2). A mode can be low because its atoms are heavy, so these shares needn't show which atom is held most loosely.", "A separate calculation of its harmonic spectrum, by frozen waves, found no imaginary mode at its own wavevectors."]}, "run_times": {"this_property": ["Drawing of randomly displaced supercells: 2 s on 4 vCPUs (AMD EPYC).", "r²SCAN single point, 66 runs: from 7 s (60 atoms, 2×2×2 k-mesh) to 28 s (100 atoms, 4 k-points) on 16 vCPUs, summing to 14 min.", "r²SCAN single point, 8 runs: from 12 s (60 atoms, 4 k-points) to 19 s (100 atoms, 2 k-points) on 4 vCPUs (AMD EPYC), summing to 2.0 min.", "r²SCAN DFPT permittivity and Born charges with their ground state (20 atoms, 48 k-points, further k-points of its own for the field's response): 13 s on 16 vCPUs (AMD EPYC).", "phono3py and our own script, phonon Boltzmann transport with three-phonon scattering and randomly sampled four-phonon processes, after a fit of force constants to given forces (20 atoms, 350 three-phonon q-points): 13 min on 16 vCPUs (Intel Xeon).", "Together these used 7.4 vCPU-hours."]}}